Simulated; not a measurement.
{"molecule": "CoCp(C2H4)", "what": "How (cyclopentadienyl)(ethylene)cobalt ionises, takes up an electron and breaks into ions, in the gas", "formula": "C7H9Co", "ligands": {"Cp": "cyclopentadienyl", "C2H4": "ethylene"}, "about": "Each species is calculated as one molecule in vacuum, in its lowest form found. Molecules are chosen to fill series, and some have never been made.", "series": ["The ions of MCp(C2H4), in the gas", "The ions of CoCpL (L neutral), in the gas", "The ions of CoCp(C2H4)ₙ, in the gas", "Ions by the loss of Cp from MCp(C2H4), in the gas", "Ions by the loss of Cp from CoCpL (L neutral), in the gas", "Ions by the loss of Cp from CoCp(C2H4)ₙ, in the gas", "Ions by the loss of C2H4 from MCp(C2H4), in the gas", "Ions by the loss of L from CoCpL (L neutral), in the gas"], "method": {"program": "PySCF 2.15.1, with density fitting. Our own code converges most of its orbitals, by direct minimisation, moves the atoms, and does some of its sums in a faster order.", "structures": "Relaxed in ωB97X-D3(BJ) and def2-TZVP (def2-SVP on C and H past 12 atoms), with core potentials beyond Kr, and with diffuse s and p functions for an anion. Differences of its forces gave the harmonic vibrations. Hirshfeld's charges and spins rest on spherical, spin-restricted Hartree–Fock atoms in their ground configurations, with fractional fillings.", "search": "A neutral's shapes, conformers and spins were searched with the learned potential OrbMol-v2, and then with DFT. Each ion was relaxed in its likely spins, first in def2-SVP, from the neutral's structure, from forms that the potential proposed and, with up to 8 atoms, from stretched and bent ones. It's the lowest form that any start reached, even if its bonds changed. Other isomers weren't searched for, and may lie lower.", "energies": "Differences of single points on those structures, with all electrons and scalar relativity (X2C), in x2c-TZVPPall with diffuse s, p and d functions (on H, x2c-TZVPall with a diffuse s). Each electronic state is the lowest found in ωB97X-D3(BJ), and the other methods start from it. Open shells are unrestricted, and so is a singlet where that was found to lower it. The main method is ωB97M-V, whose VV10 term is added after convergence, and B2GP-PLYP is a double hybrid. Each species has the spin that is lowest in ωB97M-V, unless all three other functionals put another lower. PBE0, and r²SCAN more so, tend to spread a hole or an extra electron too widely, which makes such ions too stable. An anion counts only if it holds its electron, in ωB97M-V and at its own structure, since the energy of one that doesn't depends on the basis.", "CCSD(T)": "On BHandHLYP's determinant of the same state, in x2c-QZVPPall with diffuse s to f functions (on H, x2c-TZVPPall with diffuse s and p). The empty orbitals are cut to the natural ones with fillings over about 10⁻⁴, and MP2 adds the rest. The valence is correlated, with the outer core of groups 1 to 12 and the filled d shell of groups 13 and 14. It isn't extrapolated to a complete basis.", "shared_terms": "Every method's value includes the same spin–orbit shift, from two-component X2C with Boettger's screening, in a split-valence basis, with 30% exact and 70% non-collinear Slater exchange, whose spin part is scaled where a transition metal's spin would otherwise change. In tests that scaling itself lowered a state by up to 0.14 eV (2% of an ionisation energy), and which states had it isn't recorded. The shift can also miss much of a degenerate level's lowering, which matters most in small radicals of heavy metals. Adiabatic values and thresholds are for 0 K, with the same unscaled zero-point energies. Vertical ones have none. An affinity is positive where the anion lies below the neutral.", "neutrals_whose_search_was_refined_in_PBE0-D3(BJ)_in_dft": ["CoCp(C2H4)", "Cp", "CoCp", "C2H4"]}, "checks_against_measurements": ["On 24 measured vertical ionisation energies of transition metals' compounds (d⁰ and d¹⁰ halides and oxides, metallocenes and two carbonyls), ωB97M-V is off by a mean of 0.22 eV (2.3%), which passes the limit of 5% that was set beforehand, as do its trends. It had no case like this one, so this counts as unchecked.", "On 23 measured adiabatic ionisation energies of transition metals' compounds (small oxides, carbonyls, Cp compounds and three monofluorides), ωB97M-V is off by a mean of 0.22 eV (2.9%), which passes the limit of 5% that was set beforehand, as do its trends. It had no case like this one, so this counts as unchecked.", "On 36 measured adiabatic electron affinities of transition metals' compounds (mostly oxides and carbonyls, with only two halides), ωB97M-V is off by a mean of 0.20 eV (9.8%), which passes the limit of 12% that was set beforehand, as do its trends. It had no case like this one, so this counts as unchecked.", "On 14 measured vertical detachment energies (two thirds of them of metal halides' closed-shell anions), ωB97M-V is off by a mean of 0.13 eV (2.7%), but that is too few to judge. It gave no value for 1 more. Its mean signed error is -2.0%, and its largest is 0.22 eV. Its differences between related molecules are 17% off, and 5 of the 5 that are clearly not zero have the right sign. The other methods' mean errors are PBE0-D3(BJ) 11.1% on 14, r²SCAN-D4 15.0% on 14, B2GP-PLYP-D3(BJ) 5.4% on 14, CCSD(T) 1.2% on 14.", "On 16 measured thresholds of dissociative ionisation (of halomethanes, three hydrides and three carbonyls), ωB97M-V is off by a mean of 0.25 eV (2.1%), which passes the limit of 3% that was set beforehand, as do its trends. It had no case like this one, so this counts as unchecked.", "Vertical affinities and the other thresholds have no check of their own."], "check_of_the_search": "120 of these molecules, of up to 25 atoms, were drawn at random and calculated again from other starts, with twice the search. Of 63 main-group ones, 59 kept their ionisation energies and adiabatic affinity within 0.05 eV (about 0.5% of an ionisation energy), and in 1 a value changed by over 0.2 eV or only one search found the ion. Of 57 with a transition metal, 54 kept their ionisation energies and adiabatic affinity within 0.05 eV (about 0.5% of an ionisation energy), and in none a value changed by over 0.2 eV or only one search found the ion.", "check_in_a_second_code": "Psi4 1.11 repeated ωB97M-V's single points for 56 small molecules drawn at random, from its own first guess and with no search for the electronic state. Of 99 adiabatic ionisation energies and affinities, 88 agree within 0.02 eV (about 0.2% of an ionisation energy, or 1% of an affinity), and 9 differ by over 0.1 eV. In 8 of those Psi4's total energies are the higher, as they would be if it stopped in a higher state. The median difference is 0.3 meV. ", "doubts": ["Some of these results are doubtful; see the notes after them."], "ionisation": {"vertical_ionisation_energy": {"eV": {"ωB97M-V": 7.35, "PBE0-D3(BJ)": 7.28, "r²SCAN-D4": 7.35, "B2GP-PLYP-D3(BJ)": 7.29, "CCSD(T)": 7.41}, "agreement": "They agree on its sign, and span 0.13 eV (2% of ωB97M-V's).", "of_which_eV": {"spin–orbit": 0.0}}, "adiabatic_ionisation_energy": {"eV": {"ωB97M-V": 6.72, "PBE0-D3(BJ)": 6.73, "r²SCAN-D4": 6.91, "B2GP-PLYP-D3(BJ)": 6.66, "CCSD(T)": 6.82}, "agreement": "They agree on its sign, and span 0.25 eV (4% of ωB97M-V's).", "of_which_eV": {"zero-point": -0.02, "spin–orbit": 0.0}}, "the_ion's_relaxation_from_the_neutral's_structure_in_ωB97M-V_eV": -0.61, "the_orbital_that_is_emptied_in_ωB97M-V": {"percent_on": {"Co 3d": 96}, "rms_radius_Å": 0.8, "without_that_electron_it_is_a": "quartet"}}, "attachment": {"vertical_electron_affinity": {"eV": {"ωB97M-V": 0.08, "PBE0-D3(BJ)": 0.04, "r²SCAN-D4": 0.27, "B2GP-PLYP-D3(BJ)": 0.48, "CCSD(T)": 0.39}, "agreement": "They leave its sign open, as one is within 0.05 eV of zero, and span 0.44 eV (550% of ωB97M-V's).", "of_which_eV": {"spin–orbit": 0.0}}, "adiabatic_electron_affinity": {"eV": {"ωB97M-V": 0.5, "PBE0-D3(BJ)": 0.46, "r²SCAN-D4": 0.73, "B2GP-PLYP-D3(BJ)": 1.02, "CCSD(T)": 0.95}, "agreement": "They agree on its sign, and span 0.56 eV (112% of ωB97M-V's).", "of_which_eV": {"zero-point": 0.13, "spin–orbit": 0.0}}, "anion's_vertical_detachment_energy": {"eV": {"ωB97M-V": 0.57, "PBE0-D3(BJ)": 0.53, "r²SCAN-D4": 0.75, "B2GP-PLYP-D3(BJ)": 1.1, "CCSD(T)": 0.94}, "agreement": "They agree on its sign, and span 0.57 eV (100% of ωB97M-V's).", "of_which_eV": {"spin–orbit": 0.0}}, "the_ion's_relaxation_from_the_neutral's_structure_in_ωB97M-V_eV": -0.29, "the_extra_electron's_orbital_in_the_relaxed_anion_in_ωB97M-V": {"percent_on": {"Co 3d": 91, "C 2p": 7}, "rms_radius_Å": 1.0, "without_that_electron_it_is_a": "triplet"}}, "breaking": {"a_threshold_is": "The least energy that an electron has to bring, for two parts at rest in their lowest forms. An ion can appear later than that, since no barrier or rate of breaking is calculated, and attachment happens only at the molecule's resonances, which aren't calculated either. A negative threshold means that the step gives out energy. To break a bond into neutrals or an ion pair, an electron usually has to excite the molecule first, which can take several eV more than the energy given. Only the breaks that are listed were calculated, and another, such as one within a ligand or the loss of H2 or HX, may need less.", "breaks": [{"parts": [{"species": "Co(C2H4)", "name": "(ethylene)cobalt", "spins": {"Co(C2H4)": "doublet", "Co(C2H4)⁺": "triplet", "Co(C2H4)⁻": "triplet"}, "in_ωB97M-V_eV": {"adiabatic ionisation energy": 5.99, "adiabatic electron affinity": 0.38}}, {"species": "Cp", "name": "cyclopentadienyl radical", "spins": {"Cp": "doublet", "Cp⁺": "triplet", "Cp⁻": "singlet"}, "in_ωB97M-V_eV": {"adiabatic ionisation energy": 8.32, "adiabatic electron affinity": 1.78}}], "thresholds": [{"bond dissociation energy at 0 K": "CoCp(C2H4) → Co(C2H4) + Cp", "eV": {"ωB97M-V": 3.97, "PBE0-D3(BJ)": 3.94, "r²SCAN-D4": 3.98, "B2GP-PLYP-D3(BJ)": 4.21, "CCSD(T)": 4.31}, "agreement": "They agree on its sign, and span 0.37 eV (9% of ωB97M-V's).", "of_which_eV": {"zero-point": -0.22, "spin–orbit": -0.04}}, {"dissociative ionisation": "e⁻ + CoCp(C2H4) → Co(C2H4)⁺ + Cp + 2 e⁻", "eV": {"ωB97M-V": 9.96, "PBE0-D3(BJ)": 10.03, "r²SCAN-D4": 10.38, "B2GP-PLYP-D3(BJ)": 9.61, "CCSD(T)": 10.52}, "agreement": "They agree on its sign, and span 0.91 eV (9% of ωB97M-V's).", "of_which_eV": {"zero-point": -0.19, "spin–orbit": 0.0}, "dissociation_energy_of_CoCp(C2H4)⁺_into_these_in_ωB97M-V_eV": 3.24}, {"dissociative ionisation": "e⁻ + CoCp(C2H4) → Co(C2H4) + Cp⁺ + 2 e⁻", "eV": {"ωB97M-V": 12.28, "PBE0-D3(BJ)": 12.19, "r²SCAN-D4": 12.17, "B2GP-PLYP-D3(BJ)": 12.39, "CCSD(T)": 12.71}, "agreement": "They agree on its sign, and span 0.54 eV (4% of ωB97M-V's).", "of_which_eV": {"zero-point": -0.14, "spin–orbit": -0.04}, "dissociation_energy_of_CoCp(C2H4)⁺_into_these_in_ωB97M-V_eV": 5.56}, {"dissociative attachment": "e⁻ + CoCp(C2H4) → Co(C2H4)⁻ + Cp", "eV": {"ωB97M-V": 3.59, "PBE0-D3(BJ)": 3.49, "r²SCAN-D4": 3.46, "B2GP-PLYP-D3(BJ)": 3.78, "CCSD(T)": 3.76}, "agreement": "They agree on its sign, and span 0.32 eV (9% of ωB97M-V's).", "of_which_eV": {"zero-point": -0.26, "spin–orbit": 0.0}, "dissociation_energy_of_CoCp(C2H4)⁻_into_these_in_ωB97M-V_eV": 4.09}, {"dissociative attachment": "e⁻ + CoCp(C2H4) → Co(C2H4) + Cp⁻", "eV": {"ωB97M-V": 2.18, "PBE0-D3(BJ)": 2.21, "r²SCAN-D4": 2.29, "B2GP-PLYP-D3(BJ)": 2.37, "CCSD(T)": 2.5}, "agreement": "They agree on its sign, and span 0.32 eV (15% of ωB97M-V's).", "of_which_eV": {"zero-point": -0.22, "spin–orbit": -0.04}, "dissociation_energy_of_CoCp(C2H4)⁻_into_these_in_ωB97M-V_eV": 2.68}, {"ion pair": "e⁻ + CoCp(C2H4) → Co(C2H4)⁺ + Cp⁻ + e⁻", "eV": {"ωB97M-V": 8.18, "PBE0-D3(BJ)": 8.3, "r²SCAN-D4": 8.69, "B2GP-PLYP-D3(BJ)": 7.77, "CCSD(T)": 8.71}, "agreement": "They agree on its sign, and span 0.94 eV (11% of ωB97M-V's).", "of_which_eV": {"zero-point": -0.18, "spin–orbit": 0.0}}]}, {"parts": [{"species": "CoCp", "name": "(cyclopentadienyl)cobalt", "spins": {"CoCp": "triplet", "CoCp⁺": "quartet", "CoCp⁻": "quartet"}, "in_ωB97M-V_eV": {"adiabatic ionisation energy": 6.74, "adiabatic electron affinity": 0.65}}, {"species": "C2H4", "name": "ethylene", "spins": {"C2H4": "singlet", "C2H4⁺": "doublet"}, "in_ωB97M-V_eV": {"adiabatic ionisation energy": 10.23}, "notes": ["No form of C2H4⁻ was found that holds its electron and lies less than 1 eV above C2H4, in ωB97X-D3(BJ) and without zero-point energy."]}], "thresholds": [{"bond dissociation energy at 0 K": "CoCp(C2H4) → CoCp + C2H4", "eV": {"ωB97M-V": 1.7, "PBE0-D3(BJ)": 1.89, "r²SCAN-D4": 2.22, "B2GP-PLYP-D3(BJ)": 1.34, "CCSD(T)": 1.83}, "agreement": "They agree on its sign, and span 0.88 eV (52% of ωB97M-V's).", "of_which_eV": {"zero-point": -0.15, "spin–orbit": 0.0}}, {"dissociative ionisation": "e⁻ + CoCp(C2H4) → CoCp⁺ + C2H4 + 2 e⁻", "eV": {"ωB97M-V": 8.43, "PBE0-D3(BJ)": 8.53, "r²SCAN-D4": 8.94, "B2GP-PLYP-D3(BJ)": 8.39, "CCSD(T)": 8.69}, "agreement": "They agree on its sign, and span 0.55 eV (7% of ωB97M-V's).", "of_which_eV": {"zero-point": -0.1, "spin–orbit": -0.01}, "dissociation_energy_of_CoCp(C2H4)⁺_into_these_in_ωB97M-V_eV": 1.71}, {"dissociative ionisation": "e⁻ + CoCp(C2H4) → CoCp + C2H4⁺ + 2 e⁻", "eV": {"ωB97M-V": 11.93, "PBE0-D3(BJ)": 12.1, "r²SCAN-D4": 12.38, "B2GP-PLYP-D3(BJ)": 11.62, "CCSD(T)": 12.3}, "agreement": "They agree on its sign, and span 0.76 eV (6% of ωB97M-V's).", "of_which_eV": {"zero-point": -0.21, "spin–orbit": 0.0}, "dissociation_energy_of_CoCp(C2H4)⁺_into_these_in_ωB97M-V_eV": 5.21}, {"dissociative attachment": "e⁻ + CoCp(C2H4) → CoCp⁻ + C2H4", "eV": {"ωB97M-V": 1.04, "PBE0-D3(BJ)": 1.09, "r²SCAN-D4": 1.22, "B2GP-PLYP-D3(BJ)": 0.56, "CCSD(T)": 1.04}, "agreement": "They agree on its sign, and span 0.66 eV (63% of ωB97M-V's).", "of_which_eV": {"zero-point": -0.21, "spin–orbit": 0.0}, "dissociation_energy_of_CoCp(C2H4)⁻_into_these_in_ωB97M-V_eV": 1.54}, {"ion pair": "e⁻ + CoCp(C2H4) → CoCp⁻ + C2H4⁺ + e⁻", "eV": {"ωB97M-V": 11.28, "PBE0-D3(BJ)": 11.3, "r²SCAN-D4": 11.38, "B2GP-PLYP-D3(BJ)": 10.84, "CCSD(T)": 11.51}, "agreement": "They agree on its sign, and span 0.67 eV (6% of ωB97M-V's).", "of_which_eV": {"zero-point": -0.27, "spin–orbit": 0.0}}]}], "notes": ["In ωB97M-V the lowest dissociative ionisation here is e⁻ + CoCp(C2H4) → CoCp⁺ + C2H4 + 2 e⁻, at 8.43 eV. It's the lowest in the other methods too.", "In ωB97M-V the lowest dissociative attachment here is e⁻ + CoCp(C2H4) → CoCp⁻ + C2H4, at 1.04 eV. It's the lowest in the other methods too."]}, "structures": [{"species": "CoCp(C2H4)", "spin": "triplet", "⟨S²⟩_in_ωB97M-V": 2.06, "spins_relaxed": ["singlet", "triplet"], "in_ωB97X-D3(BJ)": {"parts": [{"part": "Co", "count": 1, "Hirshfeld_charge_e": 0.2, "Hirshfeld_spin": 1.96}, {"part": "Cp", "count": 1, "distances_Å": {"Co–C": [2.149, 2.202, 2.202, 2.301, 2.301]}, "Hirshfeld_charge_e": -0.16, "Hirshfeld_spin": 0.13}, {"part": "C2H4", "count": 1, "distances_Å": {"Co–C": [2.0, 2.0]}, "Hirshfeld_charge_e": -0.04, "Hirshfeld_spin": -0.09}], "angles_degrees": {"C2H4–Co–Cp": [147]}, "zero_point_energy_eV": 3.779, "atoms_Å": "Co 0.000 0.000 0.000; C 1.102 -1.349 -1.347; C 0.081 -0.783 -2.162; C 0.273 0.624 -2.198; C 1.413 0.937 -1.405; C 1.939 -0.286 -0.882; H 1.241 -2.411 -1.141; H -0.719 -1.334 -2.657; H -0.354 1.343 -2.725; H 1.831 1.932 -1.252; H 2.847 -0.394 -0.288; C -1.576 0.944 0.791; C -1.766 -0.446 0.826; H -2.085 1.567 0.050; H -1.236 1.472 1.692; H -1.576 -1.001 1.754; H -2.427 -0.945 0.111"}}, {"species": "CoCp(C2H4)⁺", "spin": "quartet", "⟨S²⟩_in_ωB97M-V": 3.77, "spins_relaxed": ["doublet", "quartet"], "electronic_energies_of_other_low_spins_over_this_one_eV": {"doublet": {"ωB97M-V": 0.39, "PBE0-D3(BJ)": 0.43, "r²SCAN-D4": 0.08, "B2GP-PLYP-D3(BJ)": 0.38, "note": "This is a mixture of spins (⟨S²⟩ is 0.97 in ωB97M-V), so the pure doublet's gap may differ much."}}, "starts_relaxed": {"by the learned potential": 52, "by DFT": 5}, "in_ωB97X-D3(BJ)": {"parts": [{"part": "Co", "count": 1, "Hirshfeld_charge_e": 0.43, "Hirshfeld_spin": 2.53}, {"part": "Cp", "count": 1, "distances_Å": {"Co–C": [2.113, 2.157, 2.159, 2.23, 2.23]}, "Hirshfeld_charge_e": 0.24, "Hirshfeld_spin": 0.42}, {"part": "C2H4", "count": 1, "distances_Å": {"Co–C": [2.175, 2.262]}, "Hirshfeld_charge_e": 0.33, "Hirshfeld_spin": 0.05}], "angles_degrees": {"C2H4–Co–Cp": [148]}, "zero_point_energy_eV": 3.761, "atoms_Å": "Co 0.000 0.000 0.000; C 1.491 -0.924 -1.178; C 0.588 -0.253 -2.062; C 0.669 1.144 -1.794; C 1.616 1.342 -0.749; C 2.125 0.068 -0.364; H 1.688 -1.997 -1.154; H -0.039 -0.726 -2.819; H 0.100 1.926 -2.298; H 1.900 2.301 -0.315; H 2.878 -0.117 0.403; C -1.422 1.463 0.978; C -1.630 0.193 1.426; H -1.992 1.873 0.136; H -0.759 2.156 1.510; H -1.161 -0.165 2.353; H -2.400 -0.448 0.975"}}, {"species": "CoCp(C2H4)⁻", "spin": "doublet", "⟨S²⟩_in_ωB97M-V": 0.83, "spins_relaxed": ["doublet", "quartet"], "starts_relaxed": {"by the learned potential": 28, "by DFT": 3}, "in_ωB97X-D3(BJ)": {"parts": [{"part": "Co", "count": 1, "Hirshfeld_charge_e": -0.01, "Hirshfeld_spin": 1.11}, {"part": "Cp", "count": 1, "distances_Å": {"Co–C": [2.133, 2.134, 2.142, 2.143, 2.144]}, "Hirshfeld_charge_e": -0.52, "Hirshfeld_spin": 0.04}, {"part": "C2H4", "count": 1, "distances_Å": {"Co–C": [1.96, 1.96]}, "Hirshfeld_charge_e": -0.47, "Hirshfeld_spin": -0.15}], "angles_degrees": {"C2H4–Co–Cp": [176]}, "zero_point_energy_eV": 3.647, "atoms_Å": "Co 0.000 0.000 0.000; C 1.136 0.923 -1.552; C 2.024 0.449 -0.539; C 1.854 -0.965 -0.429; C 0.880 -1.369 -1.396; C 0.437 -0.205 -2.088; H 1.025 1.960 -1.875; H 2.700 1.062 0.061; H 2.388 -1.625 0.258; H 0.527 -2.389 -1.564; H -0.312 -0.176 -2.882; C -1.135 -0.410 1.544; C -1.620 0.750 0.808; H -0.668 -0.256 2.529; H -1.695 -1.357 1.487; H -2.540 0.662 0.209; H -1.504 1.749 1.257"}}], "notes_on_the_results": {"doubts": ["ωB97M-V is 0.56 eV from CCSD(T) for e⁻ + CoCp(C2H4) → Co(C2H4)⁺ + Cp + 2 e⁻ (and over 0.35 eV for the anion's vertical detachment energy, the adiabatic electron affinity and 3 more thresholds), so the main value is unsure.", "In the reference determinant of CCSD(T), CoCp(C2H4) is a mixture of spins (⟨S²⟩ is 2.24, against 2.00 for a pure triplet), which makes CCSD(T) and B2GP-PLYP-D3(BJ) less sure.", "In the reference determinant of CCSD(T), CoCp(C2H4)⁻ is a mixture of spins (⟨S²⟩ is 1.09, against 0.75 for a pure doublet), which makes CCSD(T) and B2GP-PLYP-D3(BJ) less sure.", "The methods disagree on the spin of Co(C2H4): the quartet is lower in PBE0-D3(BJ) and B2GP-PLYP-D3(BJ), by up to 0.09 eV. The relaxed Co(C2H4) is taken as the doublet in every method.", "In ωB97M-V, Co(C2H4) is a mixture of spins (⟨S²⟩ is 1.50, against 0.75 for a pure doublet), and no energy is corrected for that.", "The methods disagree on the spin of Co(C2H4)⁻: the singlet is lower in B2GP-PLYP-D3(BJ), by up to 0.16 eV. The relaxed Co(C2H4)⁻ is taken as the triplet in every method.", "In ωB97M-V, Co(C2H4)⁻ is a mixture of spins (⟨S²⟩ is 2.28, against 2.00 for a pure triplet), and no energy is corrected for that.", "CoCp⁻ keeps 1 imaginary mode, of up to 175i cm⁻¹, which pushing the atoms that way didn't remove.", "In ωB97M-V, CoCp(C2H4)⁻ at the neutral's structure is a mixture of spins (⟨S²⟩ is 0.92, against 0.75 for a pure doublet), and no energy is corrected for that.", "In the reference determinant of CCSD(T), CoCp(C2H4) at the anion's structure is a mixture of spins (⟨S²⟩ is 2.25, against 2.00 for a pure triplet), which makes CCSD(T) and B2GP-PLYP-D3(BJ) less sure."]}, "run_times": ["ωB97X-D3(BJ) relaxations of a neutral species, with its vibrations, and its single points in four functionals and with spin–orbit coupling, and its ions at that structure, its Hartree–Fock orbitals and its dipole in small fields, in PySCF, 2 runs (11 to 17 atoms): 2,370 to 3,875 s each on 8 vCPUs (AMD EPYC, Intel Xeon).", "CCSD(T) in a quadruple-zeta basis, in PySCF, 6 runs (17 atoms): 6,896 to 12,574 s each on 32 vCPUs (AMD EPYC).", "search over the ions' shapes, conformers and spins, with the learned potential OrbMol-v2, 5 runs (6 to 17 atoms): 25 to 144 s each on 4 vCPUs (AMD EPYC).", "ωB97X-D3(BJ) relaxations of a cation, with its vibrations, and its single points in four functionals and with spin–orbit coupling, in PySCF, 2 runs (11 to 17 atoms): 2,118 to 2,150 s each on 8 vCPUs (AMD EPYC, Intel Xeon).", "ωB97X-D3(BJ) relaxations of an anion, with its vibrations, and its single points in four functionals and with spin–orbit coupling, in PySCF, 2 runs (11 to 17 atoms): 2,513 to 4,052 s each on 8 vCPUs (AMD EPYC, Intel Xeon).", "search over shapes, conformers and spins, with the learned potential OrbMol-v2 (7 atoms): 54 s on 4 vCPUs (AMD EPYC).", "ωB97X-D3(BJ) relaxations of a neutral species, with its vibrations, and its single points in four functionals and with spin–orbit coupling, and its ions at that structure, its Hartree–Fock orbitals and its dipole in small fields, in PySCF, 3 runs (6 to 10 atoms): 58 to 1,282 s each on 4 vCPUs (AMD EPYC).", "CCSD(T) in a quadruple-zeta basis, in PySCF, 9 runs (7 to 10 atoms): 145 to 487 s each on 8 vCPUs (AMD EPYC, Intel Xeon).", "ωB97X-D3(BJ) relaxations of a cation, with its vibrations, and its single points in four functionals and with spin–orbit coupling, in PySCF, 3 runs (6 to 10 atoms): 63 to 537 s each on 4 vCPUs (AMD EPYC).", "ωB97X-D3(BJ) relaxations of an anion, with its vibrations, and its single points in four functionals and with spin–orbit coupling, in PySCF, 2 runs (7 to 10 atoms): 441 to 643 s each on 4 vCPUs (AMD EPYC).", "CCSD(T) in a quadruple-zeta basis, in PySCF, 6 runs (11 atoms): 1,539 to 3,947 s each on 16 vCPUs (AMD EPYC, Intel Xeon).", "CCSD(T) in a quadruple-zeta basis, in PySCF, 2 runs (6 atoms): 15 to 25 s each on 4 vCPUs (AMD EPYC).", "ωB97X-D3(BJ) relaxations of an anion, in PySCF (6 atoms): 246 s on 4 vCPUs (Intel Xeon)."]}